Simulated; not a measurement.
{"formula": "TaMn4Pt15", "space_group": "P4/mmm", "property": "electric field gradients and quadrupole couplings", "method": {"name": "r²SCAN", "program": "dft", "known_error": "These runs use the DFT code's usual PAW data, as the ground state did."}, "notes": ["The gradients are for atoms at rest. Vzz is the tensor's principal value of largest size. A coupling is the size of eQVzz/h, for the isotope's tabulated quadrupole moment Q (Stone, IAEA, INDC(NDS)-0833, 2021). A site's number counts its element's sites in the structure's order.", "Spin–orbit coupling is left out, which can move the gradients at and beside Ta and Pt. In our tests it moved some heavy elements' by next to nothing, and Bi's in Bi₂Se₃ by over half.", "The gradients are those of the magnetic state, whose order, uneven filling of the orbitals or slight distortion can give a site a gradient or an asymmetry that the structure's symmetry forbids. Where it makes a site's atoms differ, the largest is given. An NQR line leaves out the hyperfine field of that order, which would split it.", "The remaining notes are on the crystal's structure and ground state.", "r²SCAN can give a metal moments that are too large, or that the real one lacks, and can choose the wrong order."], "caution": "Some of these results are doubtful; see the notes after them.", "values": {"sites": {"Ta": {"Vzz_1e21_V_per_m2": -2.89, "asymmetry": 0.0, "isotope": "181Ta", "quadrupole_coupling_size_MHz": 222, "highest_NQR_line_MHz": 47.5}, "Mn1": {"Vzz_1e21_V_per_m2": 0.44, "asymmetry": 0.0, "isotope": "55Mn", "quadrupole_coupling_size_MHz": 3.51, "highest_NQR_line_MHz": 1.05}, "Mn2": {"Vzz_1e21_V_per_m2": null}, "Pt1": {"Vzz_1e21_V_per_m2": -8.18, "asymmetry": 0.0, "Vzz_axis": "along c"}, "Pt2": {"Vzz_1e21_V_per_m2": -2.26, "asymmetry": 0.35, "Vzz_axis": "at right angles to c"}, "Pt3": {"Vzz_1e21_V_per_m2": -2.71, "asymmetry": 0.0, "Vzz_axis": "along c"}, "Pt4": {"Vzz_1e21_V_per_m2": -1.86, "asymmetry": 0.0, "Vzz_axis": "along c"}, "Pt5": {"Vzz_1e21_V_per_m2": -5.7, "asymmetry": 0.09, "Vzz_axis": "at right angles to c"}, "Pt6": {"Vzz_1e21_V_per_m2": -2.89, "asymmetry": 0.24, "Vzz_axis": "at right angles to c"}}}, "structure": {"cell": {"a": 3.927, "c": 19.586}, "sites": [["Ta", "1a", 0, 0, 0], ["Mn", "2g", 0, 0, 0.2042], ["Mn", "2g", 0, 0, 0.4008], ["Pt", "1c", 0.5, 0.5, 0], ["Pt", "2e", 0, 0.5, 0.5], ["Pt", "2h", 0.5, 0.5, 0.2007], ["Pt", "2h", 0.5, 0.5, 0.4007], ["Pt", "4i", 0, 0.5, 0.0994], ["Pt", "4i", 0, 0.5, 0.3014]], "relaxed_in": "r²SCAN", "starting_structure": "a guess, made by putting other elements into another crystal's structure, and relaxing or resizing it with learned potentials"}, "ground_state": {"method": "r²SCAN", "program": "dft", "energy_above_hull_meV_per_atom": 8, "magnetic_order": "ferromagnetic", "kind_of_order_is_decided_in_this_method": false}, "notes_on_the_results": {"notes": ["In 10²¹ V/m², Vzz comes out as under 0.005 in size at Mn2. That isn't given as a value, since it changes much with the k-points.", "At Pt2, a coarser mesh of k-points changes the gradient by 6%.", "At Pt4, a coarser mesh of k-points changes the gradient by 6%.", "By Löwdin's projections in the DFT code, Pt1's d orbitals hold 8.92 electrons, and dxy + dx²−y² − (dxz + dyz)/2 − dz² is −0.05, with z along the axis of Vzz; Pt5's d orbitals hold 8.96 electrons, and dxy + dx²−y² − (dxz + dyz)/2 − dz² is +0.02, with z along the axis of Vzz; Pt6's d orbitals hold 9.02 electrons, and dxy + dx²−y² − (dxz + dyz)/2 − dz² is +0.10, with z along the axis of Vzz. These counts move charge from anions to cations, so they compare only between sites with like neighbours, and to about 0.03 electron. A positive imbalance makes Vzz more positive, but uneven p orbitals, which aren't counted, often outweigh it.", "The gradient at Pt1, Pt2, Pt3, Pt4, Pt5 and Pt6 is what is left of large parts that cancel.", "At Ta and Mn1, a coarser mesh of k-points may change the gradient by up to a quarter, or by 0.04 × 10²¹ V/m² where it is small.", "We haven't compared a gradient at Pt1, Pt2, Pt3, Pt4, Pt5 and Pt6 with measurement, so the known error doesn't cover it.", "The remaining notes are on the crystal's structure and ground state.", "The magnetic order is undecided, since the lowest states are too close to rank with confidence."]}, "run_times": {"this_property": ["r²SCAN single point with electric field gradients (20 atoms, 676 k-points, spin-polarised): 98 s on 16 vCPUs (Intel Xeon).", "r²SCAN single point with electric field gradients on a coarser k-mesh as a check (20 atoms, 324 k-points, spin-polarised): 2.1 min on 16 vCPUs (Intel Xeon).", "r²SCAN single point (20 atoms, 784 k-points, spin-polarised): 3.1 min on 16 vCPUs (Intel Xeon).", "Together these used 1.8 vCPU-hours."]}}